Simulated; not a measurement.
{"formula": "ThIr2Zn2", "space_group": "P4/mmm", "property": "electric field gradients and quadrupole couplings", "method": {"name": "r²SCAN", "program": "dft", "known_error": "These runs use's own PAW data, which differ from the ground state's."}, "notes": ["The gradients are for atoms at rest. Vzz is the tensor's principal value of largest size. A coupling is the size of eQVzz/h, for the isotope's tabulated quadrupole moment Q (Stone, IAEA, INDC(NDS)-0833, 2021).", "Spin–orbit coupling is left out, which can move the gradients at and beside Th and Ir. In our tests it moved some heavy elements' by next to nothing, and Bi's in Bi₂Se₃ by over half.", "We haven't compared a gradient at Th with measurement, so the known error doesn't cover it."], "caution": "Some of these results are doubtful; see the notes after them.", "structure": {"cell": {"a": 3.971, "c": 5.85}, "sites": [["Th", "1a", 0, 0, 0], ["Ir", "2h", 0.5, 0.5, 0.2242], ["Zn", "2e", 0, 0.5, 0.5]], "relaxed_in": "r²SCAN", "starting_structure": "a calculated one from the Alexandria database"}, "values": {"sites": {"Th": {"Vzz_1e21_V_per_m2": 42.8, "asymmetry": 0.0, "isotope": "229Th", "quadrupole_coupling_size_MHz": 3219, "highest_NQR_line_MHz": 966}, "Ir": {"Vzz_1e21_V_per_m2": -27.6, "asymmetry": 0.0, "Vzz_axis": "along c (towards a neighbouring Ir)", "isotope": "191Ir", "quadrupole_coupling_size_MHz": 544, "highest_NQR_line_MHz": 272}, "Zn": {"Vzz_1e21_V_per_m2": 11.1, "asymmetry": 0.41, "isotope": "67Zn", "quadrupole_coupling_size_MHz": 32.9, "highest_NQR_line_MHz": 9.57}}}, "ground_state": {"method": "r²SCAN", "program": "dft", "energy_above_hull_meV_per_atom": 0, "magnetic_order": "none"}, "notes_on_the_results": {"notes": ["By Löwdin's projections in the DFT code, Ir's d orbitals hold 8.28 electrons, and dxy + dx²−y² − (dxz + dyz)/2 − dz² is +0.12, with z along the axis of Vzz. These counts move charge from anions to cations, so they compare only between sites with like neighbours, and to about 0.03 electron. A positive imbalance makes Vzz more positive, but uneven p orbitals, which aren't counted, often outweigh it.", "The gradient at Ir is less sure than the known error says.", "At Th and Zn, a coarser mesh of k-points may change the gradient by up to a quarter, or by 0.04 × 10²¹ V/m² where it is small."]}, "run_times": {"this_property": ["r²SCAN single point with electric field gradients (5 atoms, 4,356 k-points): 41 s on 4 vCPUs (Intel Xeon).", "r²SCAN single point with electric field gradients on a coarser k-mesh as a check (5 atoms, 2,016 k-points): 17 s on 4 vCPUs (Intel Xeon).", "r²SCAN single point (5 atoms, 972 k-points): 16 s on 4 vCPUs (Intel Xeon).", "Together these used 4.9 vCPU-minutes."]}}